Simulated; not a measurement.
{"formula": "FrCu2BrCl2", "space_group": "P2_1/m", "property": "spin–orbit splittings at the band edges", "method": {"name": "r²SCAN with spin–orbit coupling", "program": "dft", "known_error": "In our tests on 11 semiconductors with no atom heavier than tellurium, r²SCAN's split-off energies were typically 5% under the measured ones (in Carrier and Wei, arXiv:cond-mat/0403409), while its gaps are usually too narrow, and its spin splittings have had only one test against measurement (Sakano et al., arXiv:1205.3005)."}, "notes": ["The bands, and so the gap, were made self-consistent with spin–orbit coupling, with no atom moved.", "The crystal has an inversion, which with time reversal keeps every level twofold, so no band's spins are split.", "The remaining notes are on the crystal's structure and ground state.", "Nearly all the compounds of Fr from which the hull is built are copies of like elements' compounds, so a missing competing phase is likelier than usual.", "r²SCAN binds monovalent Cu in halides too weakly against divalent Cu and the metal, by 0.3 to 0.5 eV for each Cu atom in our tests against measurement. So it makes the real CuCl, CuBr and CuI unstable, and halides with less Cu too stable.", "r²SCAN+rVV10 puts Cu's and Ag's filled d levels too high, so such a compound's gap is typically 1 to 2 eV too narrow, and can close."], "values": {"r²SCAN_gap_without_the_coupling_eV": 2.07, "r²SCAN_gap_with_the_coupling_eV": 2.05, "valence_top_at": "Γ", "conduction_bottom_at": "Γ", "valence_spin_splitting_meV": 0, "valence_spin_splitting_coefficient_α_eV_Å": 0, "conduction_spin_splitting_meV": 0, "conduction_spin_splitting_coefficient_α_eV_Å": 0}, "structure": {"cell": {"a": 7.575, "b": 5.806, "c": 7.485, "beta": 107.1}, "sites": [["Fr", "2e", 0.1619, 0.25, 0.3243], ["Cu", "4f", 0.3723, 0.4741, 0.845], ["Br", "2e", 0.658, 0.25, 0.8901], ["Cl", "2e", 0.1122, 0.25, 0.8082], ["Cl", "2e", 0.6581, 0.25, 0.3842]], "relaxed_in": "r²SCAN+rVV10", "starting_structure": "a guess, made by putting other elements into another crystal's structure, with its cell estimated from like compounds, by learned potentials and a fit to DFT's volumes"}, "ground_state": {"method": "r²SCAN+rVV10", "program": "dft", "energy_above_hull_meV_per_atom": 5, "magnetic_order": "none"}, "notes_on_the_results": {"notes": ["Without the coupling, neither edge is a threefold level that lies clear of the other bands, so no split-off energy is given."]}, "run_times": {"this_property": ["r²SCAN single point, 2 runs (12 atoms): 13 s (36 k-points) and 36 s (120 k-points) on 4 vCPUs (Intel Xeon).", "r²SCAN single point with band energies (12 atoms, 36 k-points, bands at 92 k-points): 12 s on 16 vCPUs (Intel Xeon).", "r²SCAN single point with band energies (12 atoms, 36 k-points, bands at 5 k-points): 17 s on 4 vCPUs (Intel Xeon).", "r²SCAN+SOC single point with band energies (12 atoms, 36 k-points, with a search for the band edges over many further k-points): 3.3 min on 16 vCPUs (Intel Xeon).", "Together these used 60 vCPU-minutes."]}}